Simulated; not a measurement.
{"formula": "MgSeO3·2H2O", "space_group": "P2_1/c", "property": "surface energy and band edges", "of": {"face": "(0 1 1)", "termination": "OH (out of O2H), with 2 H at 0.26 Å, O (out of O2H) at 0.70 Å and O at 1.18 Å beneath it as cut"}, "method": {"name": "r²SCAN on a slab, with HSE06 for the band edges that are marked so", "program": "dft", "known_error": "In our tests on ten faces, ionisation energies were on average 0.4 eV off in HSE06 and 0.8 in r²SCAN, and up to 1.1 and 1.7 too low (MgO), and seven faces' affinities 0.3 and 0.4 eV off on average, and up to 0.9 and 1.2; the surface energy is untested."}, "notes": ["The band edges are the crystal's own, and leave out the face's states in the gap.", "The cut isn't flat, but goes round some atoms.", "The cut breaks 2.7 Mg–O (2.13 Å) bonds per nm², besides 8.0 H···O (1.73 to 1.96 Å) hydrogen bonds, for the two new faces together.", "The slab is bare and stoichiometric. A learned potential (PET-OMat) chose its cut and starting positions, from which r²SCAN relaxed it, with its middle held. A reconstruction may have been missed.", "The remaining notes are on the crystal's structure and ground state.", "The gap in r²SCAN is typically 20 to 30% too narrow, by our tests."], "caution": "Some of these results are doubtful; see the notes after them.", "structure": {"cell": {"a": 6.476, "b": 8.741, "c": 9.217, "beta": 125.24}, "sites": [["Mg", "4e", 0.1669, 0.1384, 0.0166], ["H", "4e", 0.0764, 0.1291, 0.6416], ["H", "4e", 0.298, 0.0688, 0.6294], ["H", "4e", 0.3137, -0.017, 0.2998], ["H", "4e", 0.435, 0.147, 0.3742], ["Se", "4e", 0.2336, 0.6538, 0.337], ["O", "4e", 0.0908, 0.6715, 0.7632], ["O", "4e", 0.136, 0.5942, 0.4652], ["O", "4e", 0.1607, 0.1422, 0.5818], ["O", "4e", 0.4116, 0.0645, 0.292], ["O", "4e", 0.4622, 0.2014, 0.0044]], "relaxed_in": "r²SCAN", "starting_structure": "a measured one from the Crystallography Open Database", "slab": {"atoms": 132, "thickness_A": 17.1, "surface_cell": {"a": 6.48, "b": 11.59, "gamma": 84.3}}}, "values": {"surface_energy_J_per_m2": 0.3, "ionisation_energy_eV": 6.56, "electron_affinity_eV": 1.21, "ionisation_energy_hse06_eV": 7.19, "electron_affinity_hse06_eV": 0.82, "gap_at_face_eV": 5.15, "filled_surface_states_above_valence_top_eV": 0.2, "tensile_surface_stress_averaged_over_directions_N_per_m": 0.0, "outer_atoms_move_out_from_slab_middle_A": {"H": -0.05, "O": -0.31}}, "ground_state": {"method": "r²SCAN", "program": "dft", "energy_above_hull_meV_per_atom": 0, "magnetic_order": "none"}, "notes_on_the_results": {"notes": ["Relaxing moves H atoms by up to 1.4 Å, so the values are of a face that has rearranged, and may no longer end as it was cut."]}, "run_times": {"this_property": ["The learned potential PET-OMat, first guess at the structure, which DFT may not use (44 atoms): 10 s on 4 vCPUs (Intel Xeon).", "The learned potential PET-OMat, screening and relaxations of candidate slabs, 4 runs: from 3.0 min (at most 128 atoms, 1 face) to 14 min (at most 200 atoms, 6 faces) on 16 vCPUs, summing to 30 min.", "r²SCAN relaxation in a fixed cell (88 atoms, 6 k-points, cell with vacuum, 7 steps): 45 s on 16 vCPUs (Intel Xeon).", "r²SCAN single point, 2 runs: 10 s (44 atoms, 48 k-points) and 27 s (88 atoms, 12 k-points, cell with vacuum) on 16 vCPUs.", "r²SCAN single point (44 atoms, 40 k-points): 47 s on 4 vCPUs (Intel Xeon Platinum 8488C).", "r²SCAN relaxation in a fixed cell, 5 runs (cell with vacuum): from 36 s (88 atoms, 9 k-points, 7 steps) to 2.4 min (132 atoms, 9 k-points, 16 steps) on 16 vCPUs (AMD EPYC), summing to 5.7 min.", "r²SCAN single point, 9 runs: from 8 s (44 atoms, 36 k-points) to 52 s (132 atoms, 12 k-points, cell with vacuum) on 16 vCPUs (AMD EPYC), summing to 4.1 min.", "r²SCAN single point with band energies, 3 runs (132 atoms, cell with vacuum): from 79 s (12 k-points, bands at 16 k-points) to 1.7 min (12 k-points, bands at 20 k-points) on 16 vCPUs (AMD EPYC), summing to 4.5 min.", "r²SCAN single point with band energies, 2 runs (44 atoms, bands at 1 k-point): 17 s (16 k-points) and 18 s (20 k-points) on 4 vCPUs (AMD EPYC).", "HSE06 single point, 4 runs: from 18 s (44 atoms, 16 k-points) to 88 s (88 atoms, 4 k-points, cell with vacuum) on 16 vCPUs, summing to 3.8 min.", "Together these used 13 vCPU-hours.", "These runs were for 3 cuts of its faces together."]}}